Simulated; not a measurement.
{"film": "Mo5Si3", "face": "Mo₅Si₃(110)", "precursor": "MoF5", "co_reactants": ["SiH3CH3"], "about": "A calculated cycle of thermal atomic layer deposition (ALD), in growth on one face of the film itself, so it says nothing of nucleation on another material. Its values are calculated, and use a measurement only where they say so. The precursor and the process may never have been tried, and volatility wasn't calculated. * marks an adsorbed species, (g) a gas and (s) a solid. Formulas show which atoms are joined, and no multiple bonds.", "caveat": "In rev-vdW-DF2's tests of this slab with Cl, CO and an adatom, a finer k-mesh than the energies' moved an energy of adsorption by up to 0.01 eV (0.7%), a wider cell (where the site was the same) by 0.010 eV (0.5%), and more held layers by 0.11 eV (5.8%), where the percentages are of those energies' mean size.", "series": ["Thermal ALD on Mo₅Si₃(110) with SiH3CH3, in which the metal's precursor changes", "Thermal ALD on Mo₅Si₃(110) from MoF5, in which the co-reactant changes", "Thermal ALD from MoF5 and SiH3CH3, in which the film or its face changes"], "conditions": "Single MoF5 units are in equilibrium with larger molecules, which are taken to land as such units with no barrier.", "method": {"slab": "The slab was cut from the crystal at rev-vdW-DF2's lattice (a = 9.661, c = 4.905 Å), and is 6.8 Å thick, with its lowest 39% of atoms held and Si outermost. In rev-vdW-DF2 it had the lowest surface energy of 18 endings of 3 low-index faces that aren't polar, each in its smallest cell, at chemical potentials midway between those of the film's equilibria with its two neighbouring solids.", "dft": "Plane-wave PAW DFT in our DFT code. Each adsorbed fragment and each step was calculated alone on a slab about 11 to 14 Å wide. Learned potentials proposed poses and paths, and rev-vdW-DF2 gave the structures and the adsorbates' harmonic vibrations. r²SCAN+rVV10, optB88-vdW and RPBE are single points on those. optB88-vdW is close kin to rev-vdW-DF2, so their agreement shows little. RPBE has no dispersion, and can leave a molecule unbound on those structures, which acts as a false barrier to its landing, so its kinetics means little for bulky precursors.", "network": "The steps were listed by rule: the loss of each ligand, the scissions of small fragments, chosen transfers of H and of ligands, and the ways to volatile products. A step outside that list may be faster. A metal complex or silane that any of our cycles doses is taken only in the pose in which it lands, even where a step makes it on the face. Some have a form that is lower by 0.2 to about 2 eV, so such a step can be far too slow. No step here joins C* to C2*, which can matter. ", "rates": "Harmonic transition-state theory, on the adsorbates' own modes less a saddle's lowest, with those under 50 cm⁻¹ raised to that, and ideal gases with their full entropy. There's no tunnelling, and equivalent paths count once. Diffusion and a molecule's landing in its adsorbed state are assumed to have no barrier. An atom joins or leaves a solid, with no barrier, as a bare adatom. On a flat face a lone one usually lies well above the solid, so the last ligand may leave more easily at a real step or island. A metal atom can also do so with one of the face's O, as at a kink, and in a further run with one halogen. Either can give etching, which may or may not be real. Where DFT's layers of a compound film's own elements, or of Al or Zn, gather into islands, atoms also pass straight between those and the solids, which can speed etching as well as growth, though a step's values are a lone adatom's. Other atoms first have to leave theirs.", "simulation": "Our own mean-field rate equations, with 15 sites a nm² and nothing fitted to measurements, ran from the clean face for up to 100 cycles. Residues can go on building up for thousands, so even a growth that isn't marked as still changing may later fall, or stop. By-products never return, one with a metal, Si or B but no C or H leaves no faster than its vapour pressure in that functional allows (where it isn't also a reactant, and the calculated solids and 100 Pa of O2 can make it up; RPBE's is often many powers of ten above the others', and can give false etching), and the face keeps its structure. In a cycle, residues stay on top and block the face, and a solid that their chemical potentials favour is only noted. The precursor was also run by itself, on the steps that all its cycles on this face share, and once more with its metal's carbides, nitrides, oxides and phosphides free to grow and one atomic layer of the film within reach. Any carbon of its own can also become graphite, with no barrier, in a third such run, and in no other. In those three its own O, and its N except on a nitride, are crowded as its other fragments are. No other solid has a surface of its own, so the model can miss the growth of an oxide that ends a real window. The cycles ended sooner only where they repeated exactly, or were very slow to integrate. Any others are marked as still changing if their deposit varied by over 5% plus 0.005 atoms a nm² in the last 30, unless they swing. A swing's mean can depend on the time steps. The metal and each calculated compound of the film's two elements can grow, with no barrier to nucleation or to mixing, though a bare metal atom reaches a compound only through its pure solid, and one atomic layer of the earlier film can react in each cycle, or in the whole of a reactant's run by itself. Many windows rest on that depth. Si or B that nothing takes up stays adsorbed, so its dose limits itself by assumption. Bare foreign adatoms that are under 1e-20 a site name no solid, unless the face also holds islands of them, or bare carbon chains.", "crowding": "A fragment's binding weakens as in DFT's layers of it, or of one with the same two or more atoms other than H, and steeply beyond the densest, which a small cell can make too sharp for a large ligand. Any other, and NH3, is raised by the layer's spreading pressure times its van der Waals footprint, and if it's volatile by at most its binding. Any attraction in DFT's layers is left out, unless single atoms gather into islands. A gas with a calculated vapour pressure counts as volatile above 1e-4 Pa, a sharp switch that can itself start or stop the growth. Only this cycle's own layers lend their curves, so another cycle on this face may crowd the same fragment differently. A molecule that may lie on top of the layer takes almost no room, so one that evaporates slowly can pile up past a layer. A metal complex's saddle is raised as its reactants are, and any other by the mean of its two sides. There are no hydrogen bonds between unlike species, so NH3 and H2O are hindered too much. In 5678 of our rev-vdW-DF2 calculations of a fragment or a saddle in a layer of another, made after this rule was chosen, the mean rise was 0.52 eV, and 0.80 eV by this rule, whose mean error was 0.50 eV (77% of the rises' mean size). 40% of those layers were of O, CO, Cl or F, and 75% on pure metals. A full layer can jam, since a step's products need their whole size in it, which can give a false lack of growth. Growth can be very sensitive to those sizes: making one residue 7% smaller cut one cycle's a hundredfold, and giving fragments that differ only in H their own sizes, in place of one, moved some onsets by over 200 K, in several functionals alike. The model also assumes that H crowds only H, that bare metal atoms crowd only each other, that a co-reactant's own O, N, halogen, Si, B, Al or Zn species crowd only each other (but for O beside a halide or oxide precursor), and that all the rest crowd each other. In DFT's layers those groups do crowd each other. The assumption stands in for a real layer's defects and for reactions on top of it, so the groups' amounts can add up to more than a real face holds. One further run has a single group."}, "checks_against_measurements": ["This model missed our pass mark against published processes (70% of each outcome right, and temperatures within 50 K, better than guessing their median and 75% in order). So did an earlier version, whose cases guided its changes. It ran at its own doses, on flat faces, and is fitted to no case, but wasn't built blind to any. Growth counted, self-limited or not, at any temperature that the paper tried, unless one foreign solid stayed favoured. The figures are rev-vdW-DF2's. Its new cases are too few for a pass. Of 6 processes that grew the metal, it grew it in 3, but all of those are just old cases with one more dose. In 6 that grew an oxide or a nitride, it grew no metal, but nothing else either. For 7 precursors, its temperatures of decomposition were a mean 219 K from the published ones (42% of the absolute temperature; +162 K with its sign), or 120 K (23%; +40 K) if their carbon can become graphite, against 85 K for guessing their median. Many of the published ones are only upper bounds, and one is disputed. On the old cases, which are no test of the changes, it grew the metal in 19 of the 24 that did (RPBE in 4, and rev-vdW-DF2 in 2 if every adsorbate crowds every other), and wrongly in 3 of the 11 that didn't. It was off by 78 K (16%; +58 K) in 18 lowest reported temperatures of growth, against 47 K for guessing, and by 267 K (50%; +255 K) in 8 of decomposition, or 126 K (24%; +37 K) with graphite, against 86 K. Temperatures outside 50 to 650 °C count as those ends, and without graphite 9 of the 15 precursors didn't decompose below 650 °C. Most of the processes that grew the metal burn the ligands of Ru, Rh or Ir, and none confirms the model's growth from a chloride, or of a silicide or an aluminide.", "The model also missed our pass mark on published processes for Co, Cu, Ni, Pt, W and four nitrides, with no silicide or aluminide among them. They were listed beforehand, but the model was then changed after runs on closely related cycles, and a few weren't calculated. In rev-vdW-DF2 it grew the metal in 13 of 15 that did (7 if every adsorbate crowds every other, and 4 in RPBE), though two of those were only a Cu precursor's own decomposition. The count stayed at 13 until more of nitrogen's steps were added, which made it 14, but that came after these results had been seen, so the gain is no test. It grew the metal in just 2 of 12 more that had been set aside as poorer tests. It grew a conducting nitride in 2 of 10 that did, and only from 450 °C. Of 28 that gave an oxide, another nitride or nothing, it wrongly grew the conductor in 11 (4 with that crowding), and nothing in 14. With O₂ or O₃ as the only co-reactant, all 12 processes of Co, Cu, Ni and W really gave oxides, but it gave the metal in 7. It was off by a mean 122 K (23% of the absolute temperature; +89 K with its sign) in 11 lowest reported temperatures of growth, most of all on the nitrides, against 79 K for guessing their median. In 11 temperatures of decomposition, many only bounds and none on Cu or Ni, it was off by 264 K (51%; +264 K), or 135 K (26%; +84 K) with graphite, against 66 K. Those figures count as 650 °C the 2 that didn't grow below that, and the 7 that didn't decompose (1 with graphite).", "Against the tabulated enthalpies of 26 whole reactions of 12 precursors (halides, carbonyls and RuO₄), for each molecule of precursor, the mean absolute error was 1.57 eV (47% of the mean size) in rev-vdW-DF2, 1.59 (47%) in r²SCAN+rVV10, 1.94 (57%) in optB88-vdW and 1.76 (52%) in RPBE. Every one was too far uphill in every method, so the methods' spread doesn't show this error. VASP repeated three of them in all but RPBE, and was a further 0.05 to 0.36 eV uphill (2% to 13% of the error). In rev-vdW-DF2, 93 differences between them of over 0.3 eV (5.1 on average) were 15% off, and 95% had the right sign. So rev-vdW-DF2 missed our pass mark (0.5 eV and 15%). For 3 that burn two precursors' ligands, the mean absolute error was 5.53 eV (8.9% of the mean size) in rev-vdW-DF2, 4.46 (7.1%) in r²SCAN+rVV10, 5.67 (9.1%) in optB88-vdW and 4.88 (7.8%) in RPBE. So rev-vdW-DF2 missed our pass mark (the same).", "Against 15 barriers of small molecules on Ru, Rh, Ir and NiAl, derived from measurements (three are those of functionals that match molecular beams, one of them RPBE), the mean absolute error was 0.41 eV (46% of the mean size) in rev-vdW-DF2, 0.50 (55%) in r²SCAN+rVV10, 0.35 (39%) in optB88-vdW and 0.16 (18%) in RPBE. On average rev-vdW-DF2 put the 7 from the gas 0.56 eV (77%) too low, the 5 splittings on the surface 0.29 eV (31%) too low and the 3 recombinations 0.28 eV (22%) too high. In rev-vdW-DF2, 29 differences between them of over 0.2 eV (0.87 on average) were 58% off, and 86% had the right sign. So rev-vdW-DF2 missed our pass mark (0.2 eV and 25%, with differences under 50% off and 85% right in sign). RPBE met it. Trends between faces are barely tested. No measured case had a halogen, a precursor or a large ligand, or was on Mo or a silicide.", "Against 9 binding energies of H, O and small molecules on Ru, Rh and Ir, derived from measurements, the mean absolute error was 0.33 eV (29% of the mean size) in rev-vdW-DF2, 0.49 (43%) in r²SCAN+rVV10, 0.33 (29%) in optB88-vdW and 0.29 (25%) in RPBE. In rev-vdW-DF2, all of them were too strong. RPBE's error is mostly that of NH₃ and two alkanes, which it binds too weakly or not at all. So rev-vdW-DF2 missed our pass mark (0.2 eV and 25%, with differences under 50% off and 85% right in sign). Trends between faces are barely tested. No measured case had a halogen, a precursor or a large ligand, or was on Mo or a compound."], "this_network": {"fragments": 50, "steps": {"with a saddle": 73, "with no saddle on their lowest proposed path": 1, "with an estimated top": 1, "dropped, since a fragment of theirs falls apart by itself": 1}, "layers": 12}, "how_steps_are_given": "All are for the bare face, and count from reactants that lie apart, so crowding changes them. A rate is the constant times each reactant's coverage, and a landing's is for one site at its dose's pressure. The lists of fastest steps rank only scissions, chosen transfers and desorption, and not additions or most other reverse steps, which may be faster.", "cycle": {"simulation": "rev-vdW-DF2's at 325 °C", "outcome": "self-limited growth, off the film's composition, with solid C favoured; a dose converts or removes nearly all of the main solid within reach, so the amounts may depend on that assumed depth", "its last cycle's balance for each Mo atom, to two figures, without traces but with side reactions, which an endless supply of gas can make huge": "38 MoF5(g) + 14 SiH3CH3(g) → MoSi2(s) + 0.54 MoF6(g) + 36 MoF4(g) + 1.1 SiF3CH3(g) + 7.5 SiF4(g) + 0.056 SiHF3(g) + 0.21 C2H4(g) + 3.4 SiF2(g) + 6.3 C2H2(g) + 34 H2(g)", "route": "One closed route along that cycle's net flows, for one unit of MoSi2. Others run beside it, so its net reaction needn't be the balance.", "net": {"reaction": "MoF5(g) + 13/4 SiH3CH3(g) → MoSi2(s) + 5/4 SiF4(g) + 13/8 C2H2(g) + 65/8 H2(g)", "electronic energy, and free energy at 200, 300 and 400 °C with each gas at 1 bar, in eV": {"rev-vdW-DF2": [-1.1, -5.21, -5.89, -6.6], "r²SCAN+rVV10": [-0.77, -4.88, -5.56, -6.26], "optB88-vdW": [-0.63, -4.74, -5.42, -6.12], "RPBE": [-0.2, -4.3, -4.98, -5.69]}, "by_other_methods": {"about": "Enthalpy at 298 K, partly from measurement. The gases and the solid's free atoms are in each method, in Gaussians, with rev-vdW-DF2's vibrations. It has no spin–orbit coupling, whose lowering of a heavy atom would put deposition further downhill. No rate or simulation uses it. Against the tabulated enthalpies of 12 reductions of gaseous halides and oxides by H₂, the mean absolute error was 0.46 eV (20% of the mean size) in ωB97M-V, 0.55 (23%) in ωB97M(2) and 0.35 (15%) in CCSD(T). So ωB97M-V missed our pass mark (0.5 eV and 15%). On the 26 reactions by which the slabs' methods were checked, the mean absolute error was 0.72 eV (21% of the mean size) in ωB97M-V, 0.85 (25%) in ωB97M(2) and 0.32 (9.4%) in CCSD(T). On the 3 that burn ligands, the mean absolute error was 1.68 eV (2.7% of the mean size) in ωB97M-V, 1.68 (2.7%) in ωB97M(2) and 0.32 (2.1%) in CCSD(T) (on the 1 that gave a value). No scored case had Rh or Ir.", "enthalpy_at_25_°C_eV": {"CCSD(T)": -4.15, "ωB97M-V": -2.97, "ωB97M(2)": -2.9}}}, "doses": [{"dose": "MoF5", "sum": "MoF5(g) + 5/4 Si* → Mo(s) + 5/4 SiF4(g)", "steps": [{"step": "MoF5(g) → MoF5*", "rev-vdW-DF2": [-2.6, 0.0, 3.8, 3.7, 3.7], "r²SCAN+rVV10": [-2.86, 0.0, 3.6, 3.7, 3.7], "optB88-vdW": [-2.7, 0.0, 3.8, 3.7, 3.7], "RPBE": [-1.17, 0.0, 3.8, 3.7, 3.7]}, {"step": "MoF5* → MoF4* + F*", "rev-vdW-DF2": [-0.16, 0.04, 12.3, 12.4, 12.4], "r²SCAN+rVV10": [-0.06, 0.06, 12.1, 12.2, 12.3], "optB88-vdW": [-0.16, 0.04, 12.3, 12.4, 12.4], "RPBE": [-0.35, 0.0, 12.8, 12.8, 12.8], "bonds_at_the_saddle": "Mo–F 2.65 Å", "log10_prefactor": 12.7}, {"step": "MoF4* → MoF3* + F*", "note": "In DFT further bonds parted beyond its top.", "rev-vdW-DF2": [-0.81, 0.2, 10.4, 10.7, 11.0], "r²SCAN+rVV10": [-0.93, 0.06, 11.9, 12.0, 12.0], "optB88-vdW": [-0.73, 0.26, 9.8, 10.2, 10.6], "RPBE": [-0.84, 0.2, 10.4, 10.7, 11.0], "bonds_at_the_saddle": "Mo–F 2.32 Å", "log10_prefactor": 12.5}, {"step": "MoF3* → MoF2* + F*", "rev-vdW-DF2": [-0.34, 0.21, 10.9, 11.3, 11.6], "r²SCAN+rVV10": [-0.32, 0.19, 11.1, 11.4, 11.7], "optB88-vdW": [-0.32, 0.19, 11.1, 11.4, 11.7], "RPBE": [-0.53, 0.17, 11.3, 11.6, 11.8], "bonds_at_the_saddle": "Mo–F 2.38 Å", "log10_prefactor": 13.1}, {"step": "MoF2* → MoF* + F*", "note": "Its lowest proposed path had no saddle. Any further barrier is the height of a pose on that path over the lowest one.", "rev-vdW-DF2": [-0.46, 0.04, 12.3, 12.4, 12.4], "r²SCAN+rVV10": [-0.46, 0.03, 12.3, 12.4, 12.4], "optB88-vdW": [-0.43, 0.05, 12.2, 12.3, 12.3], "RPBE": [-0.61, 0.03, 12.4, 12.4, 12.5], "log10_prefactor": 12.7}, {"step": "MoF* → Mo* + F*", "rev-vdW-DF2": [0.84, 1.42, -2.7, -0.1, 1.8], "r²SCAN+rVV10": [0.84, 1.46, -3.2, -0.4, 1.5], "optB88-vdW": [0.85, 1.41, -2.6, 0.0, 1.8], "RPBE": [0.9, 1.64, -5.0, -2.0, 0.1], "bonds_at_the_saddle": "Mo–F 4.12 Å", "log10_prefactor": 12.4}, {"step": "Si* + F* → SiF*", "times": "5/4", "rev-vdW-DF2": [-0.5, 0.59, 6.4, 7.5, 8.2], "r²SCAN+rVV10": [-0.5, 0.8, 4.2, 5.7, 6.7], "optB88-vdW": [-0.55, 0.52, 7.2, 8.1, 8.8], "RPBE": [-0.45, 0.83, 3.8, 5.4, 6.5], "bonds_at_the_saddle": "F–Si 2.04 Å", "log10_prefactor": 12.7}, {"step": "SiF* + F* → SiF2*", "times": "5/4", "rev-vdW-DF2": [-0.5, 0.43, 7.5, 8.3, 8.9], "r²SCAN+rVV10": [-0.52, 0.51, 6.7, 7.7, 8.3], "optB88-vdW": [-0.54, 0.41, 7.7, 8.5, 9.0], "RPBE": [-0.5, 0.54, 6.4, 7.4, 8.1], "bonds_at_the_saddle": "Si–F 2.67 Å", "log10_prefactor": 12.1}, {"step": "SiF2* + F* → SiF3*", "times": "5/4", "rev-vdW-DF2": [-0.21, 0.36, 8.6, 9.3, 9.8], "r²SCAN+rVV10": [-0.3, 0.35, 8.7, 9.4, 9.8], "optB88-vdW": [-0.24, 0.38, 8.5, 9.2, 9.6], "RPBE": [-0.12, 0.39, 8.3, 9.0, 9.5], "bonds_at_the_saddle": "F–Si 2.16 Å", "log10_prefactor": 12.5}, {"step": "SiF3* + F* → SiF4*", "times": "5/4", "rev-vdW-DF2": [0.46, 1.28, -1.2, 1.2, 2.9], "r²SCAN+rVV10": [0.44, 1.29, -1.2, 1.2, 2.9], "optB88-vdW": [0.44, 1.28, -1.1, 1.3, 3.0], "RPBE": [0.09, 1.17, 0.1, 2.3, 3.8], "bonds_at_the_saddle": "Si–F 1.73 Å", "log10_prefactor": 12.5}, {"step": "SiF4* → SiF4(g)", "times": "5/4", "rev-vdW-DF2": [0.22, 0.22, 12.9, 13.1, 13.1], "r²SCAN+rVV10": [0.28, 0.28, 12.4, 12.7, 12.9], "optB88-vdW": [0.3, 0.3, 12.1, 12.4, 12.7], "RPBE": [-0.09, 0.0, 13.0, 13.1, 13.1], "log10_prefactor": 15.0}, {"step": "Mo* → Mo(s)", "reaction_energy_eV": {"rev-vdW-DF2": -1.62, "r²SCAN+rVV10": -1.6, "optB88-vdW": -1.6, "RPBE": -1.41}}]}, {"dose": "SiH3CH3", "sum": "Mo(s) + 13/4 SiH3CH3(g) → MoSi2(s) + 13/8 C2H2(g) + 65/8 H2(g) + 5/4 Si*", "steps": [{"step": "SiH3CH3(g) → SiH3CH3*", "times": "13/4", "rev-vdW-DF2": [-1.25, 0.0, 5.1, 5.0, 5.0], "r²SCAN+rVV10": [-1.38, 0.0, 5.1, 5.0, 5.0], "optB88-vdW": [-1.15, 0.0, 5.1, 5.0, 5.0], "RPBE": [-0.49, 0.0, 5.1, 5.0, 5.0]}, {"step": "SiH3CH3* → SiH2CH3* + H*, with no saddle by assumption", "times": "13/4", "note": "Many starts of SiH3CH3* fell apart as they relaxed on the learned potential PET-MAD, so the simulation lets it split and rejoin with no saddle, beside any path that has one. DFT didn't test that.", "reaction_energy_eV": {"rev-vdW-DF2": -0.69, "r²SCAN+rVV10": -0.7, "optB88-vdW": -0.73, "RPBE": -0.69}}, {"step": "SiH2CH3* → SiHCH3* + H*", "times": "13/4", "rev-vdW-DF2": [-0.06, 0.62, 6.7, 7.8, 8.6], "r²SCAN+rVV10": [-0.13, 0.6, 6.9, 8.0, 8.7], "optB88-vdW": [0.02, 0.66, 6.3, 7.4, 8.3], "RPBE": [-0.03, 0.53, 7.6, 8.6, 9.2], "bonds_at_the_saddle": "Si–H 1.83 Å", "log10_prefactor": 13.2}, {"step": "SiHCH3* → SiCH3* + H*", "times": "13/4", "rev-vdW-DF2": [-0.3, 0.33, 9.7, 10.2, 10.6], "r²SCAN+rVV10": [-0.32, 0.26, 10.5, 10.9, 11.2], "optB88-vdW": [-0.31, 0.33, 9.7, 10.2, 10.6], "RPBE": [-0.31, 0.16, 11.5, 11.7, 11.9], "bonds_at_the_saddle": "Si–H 1.89 Å", "log10_prefactor": 13.1}, {"step": "SiCH3* → CH3* + Si*", "times": "13/4", "rev-vdW-DF2": [0.54, 1.45, -2.9, -0.2, 1.6], "r²SCAN+rVV10": [0.59, 1.62, -4.6, -1.7, 0.4], "optB88-vdW": [0.63, 1.51, -3.5, -0.8, 1.2], "RPBE": [0.7, 1.6, -4.5, -1.6, 0.5], "bonds_at_the_saddle": "C–Si 2.22 Å", "log10_prefactor": 12.5}, {"step": "CH3* → CH2* + H*", "times": "13/4", "rev-vdW-DF2": [-0.02, 0.89, 4.6, 6.1, 7.1], "r²SCAN+rVV10": [-0.08, 0.97, 3.8, 5.4, 6.5], "optB88-vdW": [-0.02, 0.92, 4.4, 5.9, 7.0], "RPBE": [-0.09, 0.92, 4.4, 5.9, 6.9], "bonds_at_the_saddle": "C–H 1.88 Å", "log10_prefactor": 14.0}, {"step": "CH2* → CH* + H*", "times": "13/4", "rev-vdW-DF2": [-0.2, 0.59, 7.9, 8.8, 9.4], "r²SCAN+rVV10": [-0.19, 0.61, 7.6, 8.6, 9.2], "optB88-vdW": [-0.17, 0.64, 7.3, 8.3, 9.0], "RPBE": [-0.02, 0.67, 7.0, 8.0, 8.8], "bonds_at_the_saddle": "C–H 1.60 Å", "log10_prefactor": 13.9}, {"step": "5/3 Mo(s) + Si* → 1/3 Mo5Si3(s)", "times": "3/5", "reaction_energy_eV": {"rev-vdW-DF2": -1.21, "r²SCAN+rVV10": -1.34, "optB88-vdW": -1.14, "RPBE": -1.21}}, {"step": "1/7 Mo5Si3(s) + Si* → 5/7 MoSi2(s)", "times": "7/5", "reaction_energy_eV": {"rev-vdW-DF2": -0.76, "r²SCAN+rVV10": -0.83, "optB88-vdW": -0.7, "RPBE": -0.74}}, {"step": "2 CH* → C2H2*", "times": "13/8", "rev-vdW-DF2": [-0.11, 1.46, -2.8, -0.1, 1.9], "r²SCAN+rVV10": [-0.1, 1.59, -4.3, -1.3, 0.8], "optB88-vdW": [-0.14, 1.5, -3.2, -0.4, 1.6], "RPBE": [-0.17, 1.45, -2.7, 0.0, 2.0], "bonds_at_the_saddle": "C–C 1.96 Å", "log10_prefactor": 12.8}, {"step": "C2H2* → C2H2(g)", "times": "13/8", "rev-vdW-DF2": [2.72, 2.72, -10.9, -6.0, -2.6], "r²SCAN+rVV10": [2.94, 2.94, -13.3, -8.0, -4.2], "optB88-vdW": [2.65, 2.65, -10.1, -5.4, -2.0], "RPBE": [2.07, 2.07, -3.9, -0.2, 2.3], "log10_prefactor": 17.9}, {"step": "2 H* → H2*", "times": "65/8", "note": "Its top is the highest of several saddles.", "rev-vdW-DF2": [1.01, 1.18, 2.1, 4.3, 6.0], "r²SCAN+rVV10": [1.17, 1.29, 0.9, 3.4, 5.2], "optB88-vdW": [0.96, 1.14, 2.5, 4.7, 6.3], "RPBE": [0.86, 1.11, 2.8, 5.0, 6.5], "bonds_at_the_saddle": "H–H 0.76 Å", "log10_prefactor": 14.8}, {"step": "H2* → H2(g)", "times": "65/8", "rev-vdW-DF2": [0.06, 0.06, 11.4, 11.4, 11.3], "r²SCAN+rVV10": [0.05, 0.05, 11.5, 11.4, 11.4], "optB88-vdW": [0.07, 0.07, 11.3, 11.2, 11.2], "RPBE": [-0.01, 0.0, 12.2, 12.0, 11.8], "log10_prefactor": 11.9}]}]}, "competing_reactions": {"fastest_steps_of_each_reactant_and_ligand": {"MoF5*": [{"step": "MoF5* → MoF4* + F*", "values": "as above"}, {"step": "MoF5* + Si* → MoF4* + SiF*", "rev-vdW-DF2": [-0.66, 0.2, 2.6, 4.2], "r²SCAN+rVV10": [-0.56, 1.54, -2.7, 0.2, 2.2], "optB88-vdW": [-0.71, 1.2, 1.0, 3.2, 4.8], "RPBE": [-0.8, 1.17, 1.3, 3.4, 5.0], "bonds_at_the_saddle": "Mo–F 2.08 Å, F–Si 2.16 Å", "log10_prefactor": 13.8}, {"step": "MoF5* + SiH3* → MoF4* + SiH3F*", "rev-vdW-DF2": [-0.04, 1.74, -4.5, -1.3, 0.9], "r²SCAN+rVV10": [0.01, 1.83, -5.5, -2.1, 0.2], "optB88-vdW": [0.02, 1.82, -5.4, -2.1, 0.2], "RPBE": [-0.22, 1.58, -2.8, 0.0, 2.1], "bonds_at_the_saddle": "Mo–F 2.84 Å, F–Si 2.97 Å", "log10_prefactor": 13.9}, {"step": "MoF5* → MoF5(g)", "rev-vdW-DF2": [2.6, 2.6, -7.8, -3.1, 0.1], "r²SCAN+rVV10": [2.86, 2.86, -10.6, -5.4, -1.9], "optB88-vdW": [2.7, 2.7, -8.9, -4.0, -0.7], "RPBE": [1.17, 1.17, 7.4, 9.4, 10.8], "log10_prefactor": 19.7}], "SiH3CH3*": [{"step": "SiH3CH3* → SiH2CH3* + H*", "rev-vdW-DF2": [-0.69, 0.02, 12.7, 12.7, 12.7], "r²SCAN+rVV10": [-0.7, 0.03, 12.6, 12.7, 12.7], "optB88-vdW": [-0.73, 0.02, 12.7, 12.7, 12.7], "RPBE": [-0.69, 0.02, 12.8, 12.8, 12.8], "bonds_at_the_saddle": "Si–H 1.95 Å", "log10_prefactor": 12.9}, {"step": "SiH3CH3* → SiH3CH3(g)", "rev-vdW-DF2": [1.25, 1.25, 3.6, 5.8, 7.3], "r²SCAN+rVV10": [1.38, 1.38, 2.2, 4.7, 6.4], "optB88-vdW": [1.15, 1.15, 4.7, 6.8, 8.2], "RPBE": [0.49, 0.49, 11.7, 12.5, 13.0], "log10_prefactor": 16.8}, {"step": "SiH3CH3* → SiH3* + CH3*", "rev-vdW-DF2": [-0.2, 1.77, -5.9, -2.7, -0.4], "r²SCAN+rVV10": [-0.17, 1.87, -7.0, -3.6, -1.2], "optB88-vdW": [-0.23, 1.85, -6.7, -3.4, -1.0], "RPBE": [-0.05, 1.95, -7.8, -4.3, -1.8], "bonds_at_the_saddle": "C–Si 2.32 Å", "log10_prefactor": 12.9}]}, "the_precursor_alone": {"gases_given_off_less_taken_up_per_nm2": {"MoF5(g)": -39, "MoF4(g)": 36, "SiF4(g)": 5.6, "MoF6(g)": 2.5}, "left_on_each_nm2": {"F*": 14}, "one_of_its_routes": "MoF5(g) → MoF4(g) + F*", "steps": [{"step": "MoF5(g) → MoF5*", "values": "as above"}, {"step": "MoF5* → MoF4* + F*", "values": "as above"}, {"step": "MoF4* → MoF4(g)", "rev-vdW-DF2": [2.6, 2.6, -7.7, -3.0, 0.2], "r²SCAN+rVV10": [2.52, 2.52, -6.9, -2.4, 0.7], "optB88-vdW": [2.64, 2.64, -8.1, -3.4, -0.1], "RPBE": [1.23, 1.23, 6.9, 9.0, 10.4], "log10_prefactor": 19.8}]}, "by_thermodynamics": {"MoF5": {"reaction": "19/16 Mo5Si3(s) + MoF5(g) → 37/16 Mo3Si(s) + 5/4 SiF4(g)", "electronic energy, and free energy at 200, 300 and 400 °C with each gas at 1 bar, in eV": {"rev-vdW-DF2": [-4.81, -4.66, -4.64, -4.61], "r²SCAN+rVV10": [-5.09, -4.94, -4.91, -4.89], "optB88-vdW": [-4.86, -4.71, -4.69, -4.66], "RPBE": [-4.34, -4.19, -4.16, -4.13]}}, "SiH3CH3": {"reaction": "3/7 Mo5Si3(s) + SiH3CH3(g) → 8/7 MoSi2(s) + MoC(s) + 3 H2(g)", "electronic energy, and free energy at 200, 300 and 400 °C with each gas at 1 bar, in eV": {"rev-vdW-DF2": [-0.16, -1.35, -1.52, -1.71], "r²SCAN+rVV10": [0.06, -1.12, -1.3, -1.48], "optB88-vdW": [0.1, -1.09, -1.45], "RPBE": [0.47, -0.71, -0.89, -1.07]}}}, "decomposition_in_the_gas": {"method": "Single points in Gaussian bases in our DFT code, on PBE0-D3(BJ) structures, for the single steps that a search with the learned potential OrbMol-v2 found likeliest. Saddles have transition-state theory's rates, and bonds that break without one a ceiling, from rejoining at every collision. Surfaces, chains and routes of several steps aren't counted, and can be far faster. Against 5 measured rates of silanes' and aluminium alkyls' eliminations at high pressure, the rates were off by a mean factor of 18.1 in ωB97M-V, 19.8 in PBE0-D3(BJ) and 86.0 in r²SCAN-D4. So ωB97M-V missed our pass mark (tenfold, with differences under 50% off and 85% right in sign). No transition metal's rate was checked, nor the slowing at low pressure. These rates aren't in the simulation.", "MoF5": {"fastest_at_400_°C": "MoF5 → MoF4 + F", "doubts": ["Some of these results are doubtful; see the notes after them."], "log10 of a ceiling on the calculated channels' forward rate per second at 200, 300 and 400 °C": {"ωB97M-V": [-25.5, -18.1, -12.9], "PBE0-D3(BJ)": [-25.1, -17.8, -12.7], "r²SCAN-D4": [-29.7, -21.5, -15.8], "ωB97M(2)": [-26.7, -18.9, -13.6], "CCSD(T)": [-25.3, -17.9, -12.8]}, "notes_on_the_results": {"doubts": ["The splitting of Mo2F10 or Mo3F15 isn't counted as decomposition. The total lacks their reactions with each other, and the oligomers' own channels."]}}, "SiH3CH3": {"fastest_at_400_°C": "SiH3CH3 → SiHCH3 + H2", "doubts": ["This molecule is one of the check's. At 915 °C and high pressure, ωB97M-V's rate for single molecules is 1.8 times too slow."], "log10 of the calculated channels' forward rate per second at 200, 300 and 400 °C": {"ωB97M-V": [-14.1, -9.2, -5.7], "PBE0-D3(BJ)": [-12.9, -8.2, -4.9], "r²SCAN-D4": [-12.6, -7.9, -4.7], "ωB97M(2)": [-15.1, -10.0, -6.4], "CCSD(T)": [-14.6, -9.5, -6.0]}}}}, "simulated_growth": {"about": "Simulated every 25 °C. Growth is the metal's atoms a nm² in the last cycle, and counts from 0.15. That deposit may then still be changing, by tenfold or more. What one reactant deposits otherwise is named at about that share, and etching is a net loss of the metal. Such rates assume an endless supply of gas. Self-limited growth needn't be saturated, since the cycle may clear the residues that stop a reactant by itself. A window is where growth is self-limited, the metal's share of the deposit is within 9 at.% of the film's, the precursor doesn't go on depositing with its residues, and no foreign solid is named. One is named only if it's favoured at the end of every dose (in unlimited growth, of the precursor's), among the elements and the incomplete set of compounds, nearly all binary, that were calculated. The face also has to hold over one atom a nm² of each of its foreign elements, even if only in whole ligands, so a solid may be favoured within a window too. Of several, the one that gains most for each of its atoms is named, though another may be more stable. Where the cycles swing, and no solid passes that test in all of them, one that passes it in over half of them is named. All four functionals put every checked deposition from a halide, a carbonyl or RuO4 too far uphill, by about half of its enthalpy's mean size, so a lack of growth, or etching, may be false even where they agree.", "doubt": "Any metal from the precursor by itself grows at this compound face's rates, though it would soon cover the face, so such growth may be false. That rate is an upper bound, and the pressure can be several powers of ten off, so any etching, onset or end of growth there is unsure. Only thresholds tell the two apart, so it may still rise in step with the dose. Near or below the simulated amounts of F*, DFT's layers rebuild the face or react, so their saturation is unsure, and a real face may go on reacting.", "rev-vdW-DF2": {"Mo in a cycle": [0, 0, 0, 0.39, 1.8, 3.3, 4.9], "Si in a cycle": [0, 0, 0, 0.78, 3.6, 6.6, 9.9], "Mo from the precursor alone": [0, 0, 0, 0, 0, 0, 0], "at_225_°C_where_the_cycles_give_no_growth": {"left_on_each_nm2": {"Si*": 8.1, "CH*": 5.8, "SiCH3*": 2.7, "CHC*": 0.084}, "most_limiting_step": "2 CH* → C2H2*, in the dose and purge of SiH3CH3. Its barrier on the bare face is 1.46 eV. Made ten times faster both ways, it raises the growth a few cycles later from 0.036 to 1.2, the most of 51 tried that pile up no residue."}}, "r²SCAN+rVV10": {"°C": [100, 150, 200, 250, 300, 350, 400], "Mo in a cycle": [0, 0, 0.079, 1.9, 1.0, 1.4, 1.8], "Si in a cycle": [0, 0, 0.036, 1.4, 2.1, 2.8, 3.7], "Mo from the precursor alone": [0, 0, 0.025, 0.64, 0, 0, 0], "at_200_°C_where_the_cycles_give_no_growth": {"left_on_each_nm2": {"SiCH3*": 5.7, "MoF*": 5.1, "CH*": 0.2, "H*": 0.091}, "most_limiting_step": "MoF* → Mo* + F*, in the dose and purge of SiH3CH3. Its barrier on the bare face is 1.46 eV. Made ten times faster both ways, it raises the growth a few cycles later from 0.079 to 0.7, the most of 27 tried that pile up no residue. It makes a bare adatom, which real growth may not need."}}, "optB88-vdW": {"°C": [100, 150, 200, 250, 300, 350, 400], "Mo in a cycle": [0, 0, 0.24, 0.027, 0.2, 1.1, 2.4], "Si in a cycle": [0, 0, 0.097, 0.054, 0.39, 2.2, 4.7], "Mo from the precursor alone": [0, 0, 0.06, 0, 0, 0, 0], "at_175_°C_where_the_cycles_give_no_growth": {"left_on_each_nm2": {"SiCH3*": 5.7, "MoF*": 5.2, "CH*": 0.076}, "most_limiting_step": "MoF* → Mo* + F*, in the dose and purge of SiH3CH3. Its barrier on the bare face is 1.41 eV. Made ten times faster both ways, it raises the growth a few cycles later from 0.041 to 0.38, the most of 22 tried that pile up no residue. It makes a bare adatom, which real growth may not need."}}, "RPBE": {"°C": [100, 150, 200, 250, 300, 350, 400], "Mo in a cycle": [0, 0, 0, 0.032, 0, 0.026, 0.18], "Si in a cycle": [0, 0, 0.017, 0.064, 0, 0.053, 0.37], "Mo from the precursor alone": [0, 0, 0, 0, 0, 0, 0], "still_changing_in_the_last_cycle": "475 °C", "where_the_layer_swings_from_cycle_to_cycle_so_that_the_last_ones'_mean_is_given": "250 °C", "at_375_°C_where_the_cycles_give_no_growth": {"left_on_each_nm2": {"Si*": 18, "CHC*": 0.26, "C*": 0.2}, "most_limiting_step": "MoF4* → MoF3* + F*, in the dose and purge of MoF5. Its barrier on the bare face is 0.20 eV. Made ten times faster both ways, it raises the growth a few cycles later from 0.079 to 1.1, the most of 37 tried that pile up no residue."}}, "rev-vdW-DF2, if every adsorbate crowds every other": {"50 to 325 °C": "no growth of Mo5Si3", "350 °C": "self-limited growth, off the film's composition", "375 to 400 °C": "self-limited growth, off the film's composition; a dose converts or removes nearly all of the main solid within reach, so the amounts may depend on that assumed depth", "425 to 650 °C": "no growth of Mo5Si3"}, "rev-vdW-DF2, if a metal atom can join or leave the film with one halogen, as at a kink": {"50 °C": "self-limited growth, off the film's composition, with solid MoC favoured", "75 to 100 °C": "self-limited growth, off the film's composition", "125 °C": "self-limited growth, off the film's composition, with solid C favoured", "150 to 200 °C": "self-limited growth, with solid C favoured; a dose converts or removes nearly all of the main solid within reach, so the amounts may depend on that assumed depth", "225 to 350 °C": "self-limited growth, off the film's composition, with solid C favoured; a dose converts or removes nearly all of the main solid within reach, so the amounts may depend on that assumed depth", "375 to 650 °C": "etching, with solid C favoured; a dose converts or removes nearly all of the main solid within reach, so the amounts may depend on that assumed depth"}}, "one_simulated_cycle": {"about": "Cycle 4 of rev-vdW-DF2's simulation at 325 °C, on each nm². Only the largest amounts are given.", "doses": [{"dose": "MoF5", "gases_given_off_less_taken_up": {"MoF5(g)": -97, "MoF4(g)": 93, "SiF4(g)": 19, "SiF2(g)": 8.5, "MoF6(g)": 1.4, "C2H2(g)": 0.4, "SiHF3(g)": 0.11}, "left_after_its_purge": {"F*": 9.5, "CHC*": 2.3, "C*": 0.17, "C2*": 0.15}, "change_in_solids": {"Mo(s)": 7.6, "MoSi2(s)": -5.0}}, {"dose": "SiH3CH3", "gases_given_off_less_taken_up": {"H2(g)": 88, "SiH3CH3(g)": -36, "C2H2(g)": 16, "SiF3CH3(g)": 2.9, "C2H4(g)": 0.54, "SiF2(g)": 0.28, "SiH2F2(g)": 0.039}, "left_after_its_purge": {"Si*": 18, "CHC*": 2.6, "CH*": 0.65}, "change_in_solids": {"MoSi2(s)": 7.6, "Mo(s)": -7.6}}]}, "simulated_window_up_to_400_°C": {"rev-vdW-DF2": "none", "r²SCAN+rVV10": "none", "optB88-vdW": "none", "RPBE": "none", "agreement": "No functional has one.", "rev-vdW-DF2, if every adsorbate crowds every other": "none", "rev-vdW-DF2, if a metal atom can join or leave the film with one halogen, as at a kink": "none", "self-limited growth, without the window's other conditions": {"rev-vdW-DF2": "250 to 400 °C", "r²SCAN+rVV10": "300 to 400 °C", "optB88-vdW": "200 and 300 to 400 °C", "RPBE": "400 °C"}}}